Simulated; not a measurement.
{"formula": "Li2ScAlS4", "space_group": "Imma", "property": "band gap", "method": {"name": "HSE06, without phonons or spin–orbit coupling, but for the values that name the coupling", "program": "dft", "known_error": "In our tests on 150 semiconductors to which it gave 1 to 4 eV, HSE06 missed the measured gap by 0.3 eV on average, and was up to about 1 eV too narrow in ionic ones."}, "notes": ["Coordinates of k are in the reciprocal axes of the conventional cell."], "structure": {"cell": {"a": 7.146, "b": 7.343, "c": 10.272}, "sites": [["Li", "4a", 0, 0, 0], ["Li", "4c", 0.25, 0.25, 0.25], ["Sc", "4b", 0, 0, 0.5], ["Al", "4d", 0.25, 0.25, 0.75], ["S", "8h", 0, 0.0223, 0.75], ["S", "8i", 0.2489, 0.25, 0.5088]], "relaxed_in": "r²SCAN", "starting_structure": "a calculated one from the Alexandria database"}, "values": {"band_gap_eV": 2.75, "gap_type": "direct", "valence_top_at": "Γ", "conduction_bottom_at": "Γ", "least_direct_gap_eV": 2.75, "band_gap_with_spin_orbit_eV": 2.74}, "ground_state": {"method": "r²SCAN", "program": "dft", "energy_above_hull_meV_per_atom": 65, "band_gap_eV": 2.15, "magnetic_order": "none"}, "notes_on_the_results": {"notes": ["The valence bands are as high at a point near k = (0, 0.17, 0), to within 0.01 eV.", "The gap with spin–orbit coupling is HSE06's, less the 0.01 eV that the coupling takes from the gap in r²SCAN on this structure."]}, "run_times": {"this_property": ["HSE06 single point with band energies (16 atoms, 45 k-points, bands at 4 k-points): 17 s on 16 vCPUs (Intel Xeon).", "r²SCAN+SOC single point with band energies (16 atoms, 45 k-points, with a search for the band edges over many further k-points): 16 s on 16 vCPUs (Intel Xeon).", "Together these used 8.8 vCPU-minutes.", "Of these, the runs added for a study of the band edges with spin–orbit coupling (methods run: r²SCAN+SOC) used 4.3 vCPU-minutes.", "A calculation may also rest on runs that weren't added for it."]}}